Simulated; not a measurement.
{"formula": "NaY(PO4)F", "space_group": "C2/m", "property": "Seebeck coefficient against doping and temperature", "of": {"carriers": "holes"}, "method": {"name": "Boltzmann equation at a constant relaxation time, on r²SCAN's bands with spin–orbit coupling", "program": "The DFT code and BoltzTraP2 26.3.1", "known_error": "In our only tests with gaps over 1 eV in r²SCAN, on three oxides and TiCoSb, whose gaps reach 2.2 eV, it fell short of all 14 measured coefficients, typically by a third."}, "notes": ["BoltzTraP2 interpolated the bands from 132 k-points that symmetry leaves distinct, and misses further points near the edges by about 1 meV.", "Each mass is that of one parabolic band with as many holes and the same conductivity or Seebeck coefficient.", "The values without an axis are for grains of all orientations side by side. In so low a symmetry the axes are the conductivity's principal ones, which are found anew at each doping and temperature.", "While one sign of carrier conducts, the coefficient depends on how the relaxation time changes with energy, and not on its length. The second set of values has scattering in proportion to the density of states, which in doped crystals missed measurements by more, nearly always falling short, and sometimes had the wrong sign.", "Doping only moves the Fermi level in the static crystal's bands, which is crude at 10²¹ per cm³. Phonon drag and polarons are left out, and whether the crystal can be so doped or so heated isn't calculated.", "The remaining notes are on the crystal's structure and ground state.", "The gap in r²SCAN is typically 20 to 30% too narrow, by our tests."], "caution": "Some of these results are doubtful; see the notes after them.", "values": {"net_doping_per_cm3": [1e+18, 1e+19, 1e+20, 1e+21], "seebeck_coefficient_microvolt_per_K": {"300 K": [783, 585, 387, 196], "600 K": [856, 658, 460, 263], "900 K": [895, 697, 498, 301]}, "seebeck_coefficient_with_scattering_by_density_of_states_microvolt_per_K": {"300 K": [726, 528, 331, 144], "600 K": [833, 635, 437, 245], "900 K": [892, 694, 496, 301]}, "seebeck_coefficient_by_axis_microvolt_per_K": {"best conducting": {"300 K": [760, 561, 363, 168], "600 K": [820, 622, 424, 225], "900 K": [857, 658, 460, 262]}, "second": {"300 K": [847, 649, 452, 261], "600 K": [895, 697, 498, 299], "900 K": [911, 713, 514, 314]}, "third": {"300 K": [798, 600, 403, 213], "600 K": [891, 693, 495, 300], "900 K": [942, 744, 546, 349]}}, "conductivity_over_relaxation_time_1e18_per_ohm_m_s": {"300 K": [0.0036, 0.036, 0.36, 3.2], "600 K": [0.0022, 0.022, 0.22, 2.1], "900 K": [0.0017, 0.017, 0.17, 1.7]}, "conductivity_over_relaxation_time_by_axis_1e18_per_ohm_m_s": {"best conducting": {"300 K": [0.007, 0.07, 0.69, 5.9], "600 K": [0.0034, 0.034, 0.33, 3.0], "900 K": [0.0022, 0.022, 0.22, 2.1]}, "second": {"300 K": [0.0021, 0.021, 0.21, 2.1], "600 K": [0.002, 0.02, 0.2, 2.0], "900 K": [0.0018, 0.018, 0.18, 1.8]}, "third": {"300 K": [0.0017, 0.017, 0.17, 1.5], "600 K": [0.0012, 0.012, 0.12, 1.2], "900 K": [0.0012, 0.012, 0.12, 1.2]}}, "fermi_level_below_the_valence_band_top_eV": {"300 K": [-0.18, -0.12, -0.06, 0.0], "600 K": [-0.42, -0.3, -0.18, -0.06], "900 K": [-0.67, -0.5, -0.32, -0.13]}, "conductivity_mass_in_electron_masses": {"300 K": [7.8, 7.8, 7.9, 8.8], "600 K": [13, 13, 13, 13], "900 K": [16, 16, 16, 17]}, "seebeck_mass_in_electron_masses": {"300 K": [9.4, 9.4, 9.4, 9.3], "600 K": [8.3, 8.3, 8.3, 8.1], "900 K": [7.5, 7.5, 7.5, 7.4]}, "highest_power_factor_over_relaxation_time_1e10_W_per_m_K2_s": {"300 K": 12, "600 K": 14, "900 K": 15}, "doping_at_that_power_factor_per_cm3": {"300 K": 1e+21, "600 K": 1e+21, "900 K": 1e+21}, "seebeck_coefficient_at_that_power_factor_microvolt_per_K": {"300 K": 196, "600 K": 263, "900 K": 301}, "gap_of_these_bands_eV": 6.43}, "structure": {"cell": {"a": 8.916, "b": 6.936, "c": 6.472, "beta": 105.99}, "sites": [["Na", "4g", 0, 0.205, 0], ["Y", "4i", 0.2172, 0, 0.6175], ["P", "4i", 0.346, 0, 0.2233], ["O", "4i", 0.2411, 0, 0.992], ["O", "4i", 0.4821, 0, 0.7744], ["O", "8j", 0.1938, 0.3243, 0.6544], ["F", "4i", 0.0192, 0, 0.3096]], "relaxed_in": "r²SCAN", "starting_structure": "a calculated one from the Materials Project"}, "ground_state": {"method": "r²SCAN", "program": "dft", "energy_above_hull_meV_per_atom": 2, "magnetic_order": "none"}, "notes_on_the_results": {"notes": ["The holes are so heavy that they may hop rather than move in bands, which the calculation assumes.", "The bands have a gap of 6.43 eV, against a gap of 6.43 eV without spin–orbit coupling.", "Within 0.3 eV of their top, the valence bands have maxima at the zone-boundary point k = (0, 0, 0.5) (one valley), at a point near k = (0.28, 0, 0.28) (2 valleys, 0.06 eV lower), at the zone-boundary point k = (0, 0, 0.5) (one valley, 0.14 eV lower), at the zone-boundary point k = (0, 0, 0.5) (one valley, 0.19 eV lower) and further off at other points. Here k is in the reciprocal axes of the conventional cell. Valleys with a barrier of under 15 meV between them count as one.", "The highest power factor is sought among the dopings of 10¹⁷ to 10²¹ per cm³ that give the coefficient the carriers' own sign, and leave the Fermi level within 0.5 eV of the gap. At 300, 600 and 900 K it is still rising at one of those limits."]}, "run_times": {"this_property": ["r²SCAN+SOC single point with band energies, 3 runs (16 atoms, 48 k-points): from 18 s (bands at 5 k-points) to 51 s (bands at 70 k-points) on 16 vCPUs (Intel Xeon), summing to 1.7 min.", "BoltzTraP2, band interpolation and Boltzmann transport (16 atoms, 10 bands, 132 irreducible k-points): 6 s on 4 vCPUs (AMD EPYC).", "BoltzTraP2, band interpolation and search for valleys (16 atoms, 10 bands, 132 irreducible k-points): 3 s on 4 vCPUs (AMD EPYC).", "Together these used 28 vCPU-minutes."]}}